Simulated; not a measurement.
{"formula": "PuRhHg", "space_group": "Cmcm", "property": "plasma frequency and Fermi velocity", "method": {"name": "r²SCAN", "program": "The DFT code and BoltzTraP2 26.3.1", "known_error": "In our tests on 28 metals, its plasma frequencies missed the measured ones by 13% in the median and were mostly too high, most of all in the magnets Fe and FeSn, at 1.7 and 2.6 times the measured."}, "notes": ["BoltzTraP2 interpolated the bands from 709 irreducible k-points. The sums over the Fermi surface are at 300 K, without spin–orbit coupling. The plasma frequency is Drude's, unscreened. All electrons are taken to have one mean free path λ, which isn't calculated. Correlations that make electrons heavier are left out.", "In reality an actinide's 5f bands are much changed by spin–orbit coupling and by correlation, which are left out, so these figures are only a rough guide wherever those bands reach the Fermi level.", "These are the figures of the magnetic order that is given, and can change much with that order.", "The remaining notes are on the crystal's structure and ground state.", "A partly filled 5f shell has several states in r²SCAN, and a calculation can end in one that is up to 0.1 eV per atom above the lowest, with another gap and another ranking of the magnetic orders. In our tests, r²SCAN's volumes for metals with moments on plutonium ran from 6% too small to 10% too large.", "The ground state's moments on plutonium are the spins alone, without the orbital moments that spin–orbit coupling brings. The real moments on plutonium, and their order, may be quite different, and in many such metals they vanish.", "DFT can miss strong correlation in the 5f bands of plutonium, so the real states at the Fermi level may be quite different.", "r²SCAN can give a metal moments that are too large, or that the real one lacks, and can choose the wrong order."], "caution": "The crystal's structure or ground state is in some doubt; see the notes after the results.", "structure": {"cell": {"a": 3.776, "b": 17.797, "c": 3.897}, "sites": [["Pu", "4c", 0, 0.095, 0.25], ["Rh", "4c", 0, 0.4443, 0.25], ["Hg", "4c", 0, 0.2899, 0.25]], "relaxed_in": "r²SCAN", "starting_structure": "a guess, made by putting other elements into another crystal's structure, and relaxing or resizing it with learned potentials"}, "values": {"plasma_frequency_eV": 1.81, "rms_fermi_velocity_1e5_m_per_s": 1.49, "resistivity_times_mean_free_path_1e-16_ohm_m2": 28.2, "lowest_plasma_frequency_eV": 1.57, "highest_plasma_frequency_eV": 2.08, "resistivity_times_mean_free_path_along_best_axis_1e-16_ohm_m2": 23.9, "resistivity_times_mean_free_path_along_worst_axis_1e-16_ohm_m2": 37.4}, "ground_state": {"method": "r²SCAN", "program": "dft", "energy_above_hull_meV_per_atom": 0, "magnetic_order": "antiferromagnetic", "kind_of_order_is_decided_in_this_method": false}, "notes_on_the_results": {"notes": ["The plasma frequency is 2.08 eV along a, 1.75 along c and 1.57 along b, with a root mean square of 1.81. On their own k-mesh, these sums have 1.24 states per eV and atom at the Fermi level.", "The resistivity times λ is 23.9 × 10⁻¹⁶ Ω m² along a, 26.4 along c and 37.4 along b, with a harmonic mean of 28.2.", "The remaining notes are on the crystal's structure and ground state.", "The magnetic order is undecided, since the lowest states are too close to rank with confidence."]}, "run_times": {"this_property": ["r²SCAN single point with band energies, 5 runs (6 atoms, 720 k-points, spin-polarised): from 92 s (bands at 292 k-points) to 2.9 min (bands at 709 k-points) on 16 vCPUs (Intel Xeon), summing to 11 min.", "BoltzTraP2, band interpolation and Boltzmann transport, 3 runs (6 atoms, 10 bands): from 5 s (112 irreducible k-points) to 7 s (709 irreducible k-points) on 4 vCPUs (AMD EPYC), summing to 18 s.", "Together these used 3.0 vCPU-hours."]}}